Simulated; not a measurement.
{"formula": "La6RhTe2", "space_group": "P-62m", "property": "Bader charges", "method": {"name": "r²SCAN+rVV10, with Bader's analysis of the density", "program": "our DFT code", "known_error": "In our tests on over 100 crystals, our DFT code's and VASP's mean charges of an element differed by 0.01 e in the median, and by about 0.3 e at most, in perchlorates, where our DFT code's match a calculation with all the electrons."}, "notes": ["A Bader charge is not an oxidation state: in a salt it's usually smaller, and in an alloy it also counts how the atoms share the space.", "Our own script averages the atoms' charges, and gives any maximum of the density on a bond between two like atoms of a non-metal or metalloid to those atoms.", "Electrons between the atoms, as in an electride, count as an atom's unless the density has a maximum there.", "The values leave out spin–orbit coupling."], "caution": "The crystal's structure or ground state is in some doubt; see the notes after the results.", "values": {"mean_charges_e": {"La": 0.82, "Rh": -1.88, "Te": -1.51}, "mean_basin_volumes_Å3": {"La": 28.2, "Rh": 29.3, "Te": 37.1}}, "structure": {"cell": {"a": 8.815, "c": 4.052}, "sites": [["La", "3f", 0.4143, 0, 0], ["La", "3g", 0.7598, 0, 0.5], ["Rh", "1a", 0, 0, 0], ["Te", "2d", "1/3", "2/3", 0.5]], "relaxed_in": "r²SCAN+rVV10", "starting_structure": "a calculated one from the Alexandria database"}, "ground_state": {"method": "r²SCAN+rVV10", "program": "our DFT code", "energy_above_hull_meV_per_atom": 13, "magnetic_order": "ferromagnetic", "kind_of_order_is_decided_in_this_method": false}, "notes_on_the_results": {"notes": ["The remaining notes are on the crystal's structure and ground state.", "Learned potentials relaxed some other structures of this formula and put them higher, and DFT didn't calculate them, so one may still be lower.", "The magnetic order is undecided, since the lowest states are too close to rank with confidence. DFT often gives a metal weak moments that the real one lacks, so this one's may not be real."]}, "run_times": {"this_property": ["Our DFT code, r²SCAN+rVV10 single point with Bader charges (9 atoms, 432 k-points, spin-polarised): 62 s on 16 vCPUs (AMD EPYC)."]}}